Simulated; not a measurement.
{"formula": "C22H16CuN10O6", "space_group": "P-1", "property": "relaxed structure and formation energy", "method": {"name": "r²SCAN+rVV10", "program": "dft", "known_error": "On molecular and organic crystals with hydrogen in our tests, none with a Hubbard U, it put 14 formation energies 0.1 eV per atom below their measured enthalpies, and made volumes 5% too small, on average. Its competing phases and elements may have used any of our builds. Put on one zero, their energies agreed within 0.13 meV per atom in nine of ten, but about one magnetic run in fifty ended in another state."}, "notes": ["The hull is built from a list of measured and predicted phases of these elements, in the same method. Most of those were relaxed by a learned potential and then loosely by DFT, which in a few left the potential's cell as it was.", "In our tests the cohesive energies of 22 transition metals missed by 0.4 eV per atom on average, and a compound carries its elements' errors in proportion.", "The formation energy leaves out zero-point energy, which matters with so much hydrogen.", "The cohesive energy is relative to free atoms, and not to free molecules.", "An organic compound can lie far above the hull and still keep, since its bonds change only over high barriers.", "The groups are judged by their atoms' distances, and leave out bonds to metals.", "A label such as C1 counts that element's sites, in the structure's order.", "The formation energy is relative to fcc Cu, graphite, O₂ molecules, N₂ molecules and H₂ molecules.", "Our list of phases has no other structure of this formula, so none was compared.", "r²SCAN binds monovalent Cu in oxides too weakly against divalent Cu and the metal, by about 0.1 eV for each Cu atom in our test against measurement. So it makes Cu₂O unstable against CuO and Cu, though the real one is stable.", "Without a U, the gap in r²SCAN+rVV10 of a compound with moments on an open d shell can be several times too narrow.", "r²SCAN+rVV10 can choose the wrong magnetic order, or give one to a crystal that really has none."], "caution": "Some of these results are doubtful; see the notes after them.", "structure": {"cell": {"a": 6.95, "b": 8.857, "c": 9.724, "alpha": 76.06, "beta": 76.04, "gamma": 67.52}, "sites": [["Cu", "1a", 0, 0, 0], ["C", "2i", 0.0363, 0.4441, 0.1828], ["C", "2i", 0.1321, 0.7394, 0.8333], ["C", "2i", 0.1365, 0.6084, 0.7758], ["C", "2i", 0.1746, 0.1439, 0.4858], ["C", "2i", 0.197, 0.2397, 0.0296], ["C", "2i", 0.2063, 0.3665, 0.0854], ["C", "2i", 0.2353, 0.2728, 0.5023], ["C", "2i", 0.288, 0.0467, 0.3841], ["C", "2i", 0.293, 0.8141, 0.7925], ["C", "2i", 0.4087, 0.3039, 0.4168], ["C", "2i", 0.4742, 0.7968, 0.6873], ["O", "2i", 0.1377, 0.8336, 0.2149], ["O", "2i", 0.375, 0.6792, 0.3476], ["O", "2i", 0.3886, 0.6162, 0.1417], ["N", "2i", 0.0323, 0.1872, 0.0689], ["N", "2i", 0.2668, 0.9407, 0.8573], ["N", "2i", 0.3026, 0.7082, 0.2338], ["N", "2i", 0.4128, 0.0078, 0.8035], ["N", "2i", 0.4607, 0.0785, 0.3006], ["H", "2i", 0.0384, 0.5472, 0.2231], ["H", "2i", 0.0377, 0.1221, 0.5558], ["H", "2i", 0.1427, 0.3477, 0.5844], ["H", "2i", 0.2585, 0.9435, 0.363], ["H", "2i", 0.2746, 0.5472, 0.7033], ["H", "2i", 0.324, 0.179, 0.9503], ["H", "2i", 0.3424, 0.4054, 0.0491], ["H", "2i", 0.4538, 0.404, 0.4271]], "relaxed_in": "r²SCAN+rVV10", "before_relaxation": {"source": "a measured one from the Crystallography Open Database", "space_group": "P-1", "cell": {"a": 7.03, "b": 9.039, "c": 9.806, "alpha": 76.78, "beta": 75.96, "gamma": 68.6}, "sites": [["Cu", "1a", 0, 0, 0], ["C", "2i", 0.033, 0.4391, 0.1853], ["C", "2i", 0.1319, 0.7428, 0.8304], ["C", "2i", 0.1354, 0.6143, 0.7733], ["C", "2i", 0.1788, 0.1422, 0.4836], ["C", "2i", 0.1922, 0.2402, 0.0313], ["C", "2i", 0.1997, 0.3654, 0.0874], ["C", "2i", 0.2411, 0.2676, 0.502], ["C", "2i", 0.2896, 0.0474, 0.3818], ["C", "2i", 0.291, 0.8183, 0.7903], ["C", "2i", 0.4122, 0.2978, 0.4196], ["C", "2i", 0.4702, 0.8005, 0.687], ["O", "2i", 0.1377, 0.8372, 0.2108], ["O", "2i", 0.3551, 0.6786, 0.3457], ["O", "2i", 0.3799, 0.6274, 0.1348], ["N", "2i", 0.0313, 0.1855, 0.0704], ["N", "2i", 0.2648, 0.9422, 0.8574], ["N", "2i", 0.2937, 0.7131, 0.2293], ["N", "2i", 0.412, 0.008, 0.8052], ["N", "2i", 0.4624, 0.0782, 0.2991], ["H", "2i", 0.0348, 0.526, 0.2237], ["H", "2i", 0.0584, 0.1238, 0.5429], ["H", "2i", 0.1614, 0.332, 0.5735], ["H", "2i", 0.2484, 0.9633, 0.3687], ["H", "2i", 0.2518, 0.5643, 0.7071], ["H", "2i", 0.3057, 0.1917, 0.9625], ["H", "2i", 0.3179, 0.4, 0.059], ["H", "2i", 0.4527, 0.3824, 0.4327]]}}, "values": {"formation_energy_eV_per_atom": -0.02, "energy_above_hull_meV_per_atom": 400, "cohesive_energy_eV_per_atom": 5.04, "band_gap_eV": 1.48, "gap_is_direct": true, "least_direct_gap_eV": 1.48, "density_g_per_cm3": 1.82, "volume_Å3_per_atom": 9.62, "magnetic_order": "ferromagnetic", "kind_of_order_is_decided_in_this_method": false, "net_moment_μB_per_formula_unit": 1.0, "covalent_groups_of_non_metals_per_formula_unit": {"C11H8N4": 2, "NO3": 2}, "dimensions_of_bonding": 0, "is_polar": false, "nearest_neighbours_Å": {"C–H": 1.08, "O–N": 1.24, "N–N": 1.31, "C–N": 1.33, "Cu–N": 2.0}, "neighbours": {"Cu": "4 N (2 at 2.00 and 2 at 2.03 Å) and 2 O at 2.42 Å [CuN₄O₂ octahedron, uneven bonds, angles 81 to 99°]", "C1, C3, C4, C6, C7 and C10": "1 H at 1.08 Å and 2 C at 1.36 to 1.41 Å (C–C–C 118 to 121°)", "C2, C9 and C11": "1 N at 1.35 to 1.38 Å and 2 C at 1.39 to 1.44 Å", "C5 and C8": "1 H at 1.08 Å, 1 N at 1.33 to 1.36 Å and 1 C at 1.36 to 1.39 Å (N–C–C 117 to 122°)", "O1": "1 N at 1.27 Å and 1 Cu at 2.42 Å (N–O–Cu 132°)", "O2 and O3": "1 N at 1.24 to 1.26 Å", "N1": "2 C at 1.33 and 1.36 Å (119° apart) and 1 Cu at 2.03 Å", "N2": "1 N at 1.31 Å, 1 C at 1.35 Å (N–N–C 112°) and 1 Cu at 2.00 Å", "N3": "3 O (1 at 1.24, 1 at 1.26 and 1 at 1.27 Å)", "N4": "2 N at 1.31 and 1.35 Å (105° apart)", "N5": "1 N at 1.35 Å and 2 C at 1.36 and 1.38 Å", "H1, H2, H3, H4, H5, H6, H7 and H8": "1 C at 1.08 Å"}, "lowest_mixture_of_other_formulas": [{"formula": "NH4CH2O2N", "space_group": "Ibam", "share_of_atoms": 0.45, "formation_energy_eV_per_atom": -0.731, "structure_is_from": "the Materials Project"}, {"formula": "C", "share_of_atoms": 0.35}, {"formula": "N2", "space_group": "P4_2/mnm", "share_of_atoms": 0.091, "formation_energy_eV_per_atom": -0.047, "structure_is_from": "the Materials Project"}, {"formula": "NH4HCO3", "space_group": "Pccn", "share_of_atoms": 0.091, "formation_energy_eV_per_atom": -0.965, "structure_is_from": "the Materials Project"}, {"formula": "Cu", "share_of_atoms": 0.018}], "energy_above_that_mixture_meV_per_atom": 400}, "measured": ["Measured at 168 K: a = 7.030 Å, b = 9.039 Å, c = 9.806 Å, α = 76.78°, β = 75.96° and γ = 68.60° (Sumby and Steel, New Journal of Chemistry, 2005; COD 7052403). The relaxed volume is 4.8% smaller. In the measured cell, the relaxed fractional coordinates put every atom but H within 0.15 Å of its measured place, and every H within 0.21 Å. A measured place of H is often rough, above all where it was found with X-rays, which hardly see H and put it too near the atom that it is bonded to."], "notes_on_the_results": {"notes": ["DFT reaches this structure both by itself and after a learned potential has taken the relaxation's first steps. No distortion of lower symmetry was looked for, except any that an order of spins or orbitals brings, so the crystal may be unstable against one.", "The lowest orders that were compared lie within 1 meV per magnetic atom of each other, so in this method the crystal would order only below about 10 K, if at all, unless other pairs of spins couple more strongly.", "The strongest bonds, judged by their lengths, form separate CuC₂₂O₆N₁₀H₁₆ groups, and the shortest contact between those is H–H at 2.18 Å. Between atoms other than H it is C–O at 3.09 Å.", "The magnetic order is undecided, since the lowest states are too close to rank with confidence.", "The band gap is direct, at the zone-boundary point k = (0, 0, 0.5). Both edges of the gap belong to the minority spin. The conduction bands are as low at the zone-boundary point k = (0.5, 0, 0.5), to within 0.01 eV. Here k is in the reciprocal axes of the conventional cell."]}, "run_times": {"relaxation_and_ground_state": ["The learned potential PET-MAD, first guess at the structure, which DFT may not use (55 atoms): 30 s on 4 vCPUs (Intel Xeon).", "r²SCAN+rVV10 single point, 18 runs: from 4 s (55 atoms, 12 k-points, light settings) to 25 s (55 atoms, 18 k-points, spin-polarised, light settings) on 16 vCPUs, summing to 4.0 min.", "r²SCAN+rVV10 relaxation, 5 runs (spin-polarised): from 22 s (55 atoms, 12 k-points, 12 steps) to 1.7 min (110 atoms, 48 k-points, 2 steps) on 16 vCPUs, summing to 5.4 min.", "r²SCAN+rVV10 single point with band energies, 2 runs (55 atoms, 96 k-points, spin-polarised): 51 s (bands at 85 k-points) and 2.4 min (bands at 30 k-points) on 16 vCPUs.", "Together these used 3.4 vCPU-hours."]}}